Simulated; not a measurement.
{"formula": "ErHSe", "space_group": "P-6m2", "property": "orbital make-up of the electronic states", "method": {"name": "r²SCAN, with Löwdin's projections of the states", "program": "our DFT code", "known_error": "In our tests on 61 crystals, our DFT code and VASP agreed within 0.05 eV on a centre and 1 point on a share nine times in ten, but another choice of orbitals often changes a share by 10 to 60% of itself, and typically moves a centre by 0.1 eV, or by 0.3 for an early metal's d and 0.7 for a metal's p."}, "notes": ["Our DFT code projects the states on free atoms' orbitals, made orthogonal by Löwdin's method, and our own script averages over energy, so counts and shares are approximate.", "A shell's centre is the mean energy of the middle 80% of its filled states, over all its element's atoms, and its marks are the means around their 10% and 90% points. Its count includes its share of the bonds, so a formally empty shell has one too.", "Energies are from the valence-band top, and states are counted down to −12 eV, or −17 for Er 5d and Se 4p. A shell may have gaps between its marks, so its centre is a mean and needn't be a level. Weight in a distant band can pull a mark far out, and the centre too.", "The shares of the highest filled and the lowest empty state are means over any states that are degenerate with them. Those within 0.3 eV can differ, since a flatter band nearby can outweigh that state.", "The rest of the states lies in shells that aren't named, such as most elements' outer s, or in no orbital, as between the atoms. Most metals' empty p shells aren't projected on, so their neighbours' counts and shares take in part of that weight.", "The d shell of Er is wide enough to take in part of the neighbours' states, so its weight in the filled states can be too high.", "These states are calculated without spin–orbit coupling, which would split Se 4p.", "The remaining notes are on the crystal's structure and ground state.", "Er is calculated as trivalent, with its 4f electrons held in the core, so their moment and levels are left out. Its PAW file is pslibrary's, regenerated with an added f projector that was set by agreement with VASP.", "The gap in r²SCAN is usually too narrow, but the 4f levels that are left out, above all Pr's and Tb's, can really lie inside a wide gap, and make the real one narrower still."], "caution": "The crystal's structure or ground state is in some doubt; see the notes after the results.", "values": {"filled_shells": {"Er 5d": {"electrons_per_atom": 2.0, "centre_eV": null, "lower_mark_eV": null, "upper_mark_eV": -1.5}, "H 1s": {"electrons_per_atom": 1.2, "centre_eV": -3.52, "lower_mark_eV": -5.3, "upper_mark_eV": -1.5}, "Se 4p": {"electrons_per_atom": 4.6, "centre_eV": -2.71, "lower_mark_eV": -4.9, "upper_mark_eV": -1.4}}, "shares_within_0.3_eV_of_the_valence_band_top_percent": {"Se 4p": 46, "H 1s": 39, "Er 5d": 13, "the rest": 1}, "shares_within_0.3_eV_of_the_conduction_band_bottom_percent": {"Er 5d": 63, "H 1s": 10, "Se 4p": 2, "the rest": 25}, "shares_of_the_highest_filled_state_percent": {"Se 4p": 48, "H 1s": 42, "Er 5d": 8, "the rest": 1}, "shares_of_the_lowest_empty_state_percent": {"Er 5d": 65, "H 1s": 10, "the rest": 25}}, "structure": {"cell": {"a": 3.784, "c": 3.869}, "sites": [["Er", "1a", 0, 0, 0], ["H", "1c", "1/3", "2/3", 0], ["Se", "1f", "2/3", "1/3", 0.5]], "relaxed_in": "r²SCAN", "starting_structure": "a calculated one from the Materials Project"}, "ground_state": {"method": "r²SCAN", "program": "our DFT code", "energy_above_hull_meV_per_atom": 0, "magnetic_order_without_4f_moments": "none"}, "notes_on_the_results": {"notes": ["Part of Er 5d lies far down, among the s bands, which pull its lower mark down to −9.6 eV, and can pull its centre too, which comes out at −3.25 eV, so neither is given as a value.", "The remaining notes are on the crystal's structure and ground state.", "Learned potentials relaxed some other structures of this formula and put them higher, and DFT didn't calculate them, so one may still be lower."]}, "run_times": {"this_property": ["Our DFT code, r²SCAN single point with density of states (3 atoms, 448 k-points, 4,046-point k-mesh for the density of states): 6 s on 4 vCPUs (AMD EPYC)."]}}